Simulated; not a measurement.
{"film": "amorphous In–Ga–Zn oxide (In:Ga:Zn = 1:1:2)", "defect": "an oxygen vacancy", "method": "Plane-wave PAW DFT in VASP 6.6.1, with the potentials In_d, Ga_d_GW, Zn, O and H, at 450 eV, in a periodic amorphous cell of about 72 metal atoms, made self-consistent at the one k-point (¼, ¼, ¼). Each run begins with a rough one in PBEsol, which in a charged cell gives a BRMIX warning, as it starts from neutral atoms. Every run is a single point at a structure that r²SCAN relaxed in our DFT code, in a cell that a learned potential had quenched. A defect's structure is a minimum from a search about one site. It needn't be the lowest there, nor its charge the stable one. The cell has one defect for about 100 O, and a uniform background cancels any charge. Its O are matched to the perfect film's by the least movement, which also names any vacant site, and a distance from the defect is from the nearest of that site and its H. r²SCAN and LAK are meta-GGAs, and HSE06 is a screened hybrid. A hyperfine coupling, as ESR or ENDOR sees it, is between the cell's one unpaired electron and a nucleus, with the atoms at rest, scalar relativity and no spin–orbit coupling. It has an isotropic (Fermi contact) part and a dipolar one, and its principal values include both. The core's polarisation is included for O, and left out for the metals. The nuclear g-factors are 5.586 for ¹H, −0.758 for ¹⁷O, 1.231 for ¹¹⁵In, 1.344 for ⁶⁹Ga and 0.350 for ⁶⁷Zn, from PySCF's table. An atom's spin is that within its own sphere, so the atoms' spins add up to less than one, and H's small sphere holds only about 37% of a neutral H atom's. The spread is the share of the atoms over which the spin lies, by the participation ratio of their spins' sizes. The pattern's standard deviation is that in field of all the ESR lines together, resolved splittings included, from the couplings of all the cell's In, Ga and H, taken as those isotopes, over all directions, at a g of 2 and in a much greater field. It isn't one line's width, and where one nucleus gives most of it, ESR may see separate lines. In, Ga and Zn count as bonded to O within 2.65, 2.35 and 2.5 Å, and to H within 2.45, 2.2 and 2.25, and H to O within 1.3.", "film's_making": "The film is modelled by 8 cubic, periodic and stoichiometric cells of 162 atoms, with no surface and no hydrogen of their own. A learned potential cooled each from a melt, at 30 K/ps from 1,900 to 700 K, at no pressure. Most compositions were cooled more slowly, but those like this one then tend to crystallise. r²SCAN relaxed the cells to zero pressure, though a cube keeps a shear stress of about 1 GPa, and aged them: it put a vacancy (neutral, and +2) or a proton at each O, or a hydride beside each metal atom, relaxed, undid that and relaxed again, and kept any form that was over 0.04 eV lower with no O–O or metal–metal bond. A wider search can still find lower ones. A sputtered or ALD film isn't made so, and its structure may differ.", "known_errors": "Such a form is almost never the stable one, and many sites have none. Of about 2,100, 99% lay over the mean of the two neighbouring charges in HSE06, and a neutral H atom by 1.7 to 3.2 eV. In eight small radicals in r²SCAN, each element's largest principal values were on average within 3% of those of PySCF with all electrons. In another, whose spin lies in a p orbital of O, r²SCAN's isotropic part there was 50% too large, and HSE06's 4%. At a Zn with spin in its d shell, the core's term that is left out can exceed the isotropic coupling. In six defects' cells in r²SCAN, four k-points moved the largest isotropic coupling by at most 3%, though in three the gap closed, so a larger cell, which wasn't tried, might not hold the electron so. LAK's and HSE06's values are at r²SCAN's structure, and would differ at their own. No second code has repeated a film.", "lab_check": "Against the largest principal values at ten nuclei, of interstitial Zn in ZnSe, H in CaF₂, muonium in MgO and the radicals ZnH, GaO and InO, HSE06's median miss was 5%, with eight within 30%, which passes our bars of 15% and three quarters. r²SCAN's was 5%, and LAK's 6%. But the only Ga and In among them, in GaO and InO, were 46 and 68% too small in HSE06, 30 and 44% in r²SCAN, and 10 and 12% in LAK. We found no measured coupling of a vacancy, or in a film.", "series": "Hyperfine couplings: oxygen vacancies in amorphous In–Ga–Zn oxide (In:Ga:Zn = 1:1:2)", "cell": {"name": "cell 6, site 156", "atoms_with_no_defect": "In18 Ga18 Zn36 O90", "side_Å": 12.8, "film's_density_g/cm³": 5.67}, "charge": "+1", "metals_about_the_vacant_site_in_the_perfect_film": "Ga2Zn", "atoms_within_4_Å_of_the_defect_or_described_below,_by_their_numbers_in_this_cell,_xyz_in_Å": "the vacant site: 0.00 0.00 0.00; Ga 35: 0.88 0.94 1.16; Ga 19: -1.35 -1.27 1.19; O 111: 2.56 0.49 0.51; O 108: -1.94 1.96 -0.27; O 153: -2.56 -1.17 -0.21; O 144: 0.39 0.29 2.86; O 131: 0.44 2.78 1.09; O 147: -0.46 -2.86 1.15; Ga 21: -2.99 0.51 -0.82; O 95: 2.09 -2.36 0.26; O 140: -0.19 -2.38 -2.23; Zn 63: 0.66 -3.20 -0.70; Zn 61: 3.19 -1.05 -0.63; O 98: -2.36 -0.66 2.55; O 137: -2.38 0.60 -2.55; O 73: 0.31 2.62 -2.41; Zn 41: -1.61 2.34 -2.21; Ga 31: -1.25 3.45 0.50; Ga 23: 0.58 -1.47 -3.61; In 0: 4.24 0.19 1.80; Ga 22: 1.76 -0.17 3.99", "electrons": "one more than O²⁻, OH⁻, H⁻ and H₂ need", "spin's_spread": {"r²SCAN": 0.048, "LAK": 0.052, "HSE06": 0.044}, "atom_with_the_most_spin_in_its_sphere": {"r²SCAN": "Ga 35", "LAK": "Ga 35", "HSE06": "Ga 35"}, "nuclei,_which_are_any_H_and_the_atoms_with_the_most_spin_or_contact_density": [{"nucleus": "⁶⁹Ga of atom 35", "neighbours": "O at 1.85, 1.88 and 1.90 Å; nearest metal Ga at 3.14 Å", "from_the_defect_Å": 1.73, "in_the_perfect_film": "O at 1.84, 1.87, 1.87 and 1.91 Å; nearest metal Zn at 3.11 Å", "moved_from_there_Å": 0.17, "spin_in_s,_p_and_d": {"r²SCAN": "0.077 0.074 0.009", "LAK": "0.075 0.070 0.008", "HSE06": "0.080 0.076 0.011"}, "isotropic_coupling_MHz": {"r²SCAN": 1509, "LAK": 1487, "HSE06": 1529}, "principal_values_MHz": {"r²SCAN": [1458, 1459, 1610], "LAK": [1433, 1435, 1595], "HSE06": [1475, 1477, 1635]}}, {"nucleus": "⁶⁹Ga of atom 19", "neighbours": "O at 1.81, 1.82 and 1.85 Å; nearest metal Zn at 3.08 Å", "from_the_defect_Å": 2.2, "in_the_perfect_film": "O at 1.84, 1.85, 1.86 and 1.88 Å; nearest metal Ga at 3.10 Å", "moved_from_there_Å": 0.4, "spin_in_s,_p_and_d": {"r²SCAN": "0.033 0.052 0.010", "LAK": "0.032 0.050 0.010", "HSE06": "0.035 0.056 0.011"}, "isotropic_coupling_MHz": {"r²SCAN": 630, "LAK": 625, "HSE06": 641}, "principal_values_MHz": {"r²SCAN": [592, 594, 704], "LAK": [584, 586, 705], "HSE06": [601, 603, 719]}}, {"nucleus": "¹⁷O of atom 144", "neighbours_(and_how_many_O_each_metal_has)": "Ga at 1.84 Å (4 O), Ga at 1.88 Å (3 O), Zn at 1.99 Å (4 O)", "from_the_defect_Å": 2.9, "in_the_perfect_film": "Ga at 1.82 Å (4 O), Ga at 1.87 Å (4 O), Zn at 2.01 Å (4 O)", "moved_from_there_Å": 0.22, "spin_in_s,_p_and_d": {"r²SCAN": "0.011 0.056 0.000", "LAK": "0.011 0.059 0.000", "HSE06": "0.012 0.054 0.000"}, "isotropic_coupling_MHz": {"r²SCAN": -102, "LAK": -104, "HSE06": -108}, "principal_values_MHz": {"r²SCAN": [-90, -91, -125], "LAK": [-92, -93, -126], "HSE06": [-96, -97, -131]}}, {"nucleus": "¹⁷O of atom 111", "neighbours_(and_how_many_O_each_metal_has)": "Ga at 1.85 Å (3 O), Zn at 2.02 Å (4 O), In at 2.14 Å (5 O)", "from_the_defect_Å": 2.65, "in_the_perfect_film": "Ga at 1.87 Å (4 O), Zn at 2.02 Å (4 O), In at 2.10 Å (5 O)", "moved_from_there_Å": 0.23, "spin_in_s,_p_and_d": {"r²SCAN": "0.005 0.033 0.000", "LAK": "0.005 0.038 0.000", "HSE06": "0.006 0.032 0.000"}, "isotropic_coupling_MHz": {"r²SCAN": -49.3, "LAK": -49.3, "HSE06": -48.6}, "principal_values_MHz": {"r²SCAN": [-42.2, -42.4, -63.3], "LAK": [-41.9, -42.2, -63.7], "HSE06": [-41.5, -42.0, -62.5]}}, {"nucleus": "⁶⁹Ga of atom 22", "neighbours": "O at 1.80, 1.81, 1.84 and 1.93 Å; nearest metal Zn at 3.07 Å", "from_the_defect_Å": 4.36, "in_the_perfect_film": "O at 1.81, 1.81, 1.82 and 1.94 Å; nearest metal Zn at 3.01 Å", "moved_from_there_Å": 0.06, "spin_in_s,_p_and_d": {"r²SCAN": "0.005 0.005 0.002", "LAK": "0.004 0.005 0.002", "HSE06": "0.005 0.005 0.002"}, "isotropic_coupling_MHz": {"r²SCAN": 93, "LAK": 85, "HSE06": 89}, "principal_values_MHz": {"r²SCAN": [89, 90, 101], "LAK": [80, 81, 93], "HSE06": [85, 85, 97]}}, {"nucleus": "¹¹⁵In of atom 0", "neighbours": "O at 2.04, 2.09, 2.12, 2.14 and 2.31 Å; nearest metal Zn at 2.92 Å", "from_the_defect_Å": 4.61, "in_the_perfect_film": "O at 2.05, 2.09, 2.10, 2.11 and 2.32 Å; nearest metal Zn at 2.97 Å", "moved_from_there_Å": 0.13, "spin_in_s,_p_and_d": {"r²SCAN": "0.006 0.002 0.001", "LAK": "0.005 0.002 0.001", "HSE06": "0.006 0.002 0.001"}, "isotropic_coupling_MHz": {"r²SCAN": 187, "LAK": 158, "HSE06": 162}, "principal_values_MHz": {"r²SCAN": [184, 185, 193], "LAK": [154, 155, 164], "HSE06": [159, 160, 168]}}], "ESR_pattern's_standard_deviation_mT": {"whole": {"r²SCAN": 68.9, "LAK": 67.0, "HSE06": 68.9}, "without_the_nucleus_that_adds_most": {"r²SCAN": 33.2, "LAK": 30.9, "HSE06": 31.7}}, "run_times": ["r²SCAN single point with spin, and hyperfine couplings, in VASP (161 atoms): 1,166 s on 16 vCPUs (Intel Xeon).", "LAK single point with spin, and hyperfine couplings, in VASP (161 atoms): 1,577 s on 16 vCPUs (Intel Xeon).", "HSE06 single point with spin, and hyperfine couplings, in VASP (161 atoms): 3,740 s on 32 vCPUs (AMD EPYC)."]}